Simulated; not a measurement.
{"formula": "KBa4(BO3)3", "space_group": "Ama2", "property": "electric field gradients and quadrupole couplings", "method": {"name": "r²SCAN", "program": "dft", "known_error": "In our tests on 74 crystals, 83 quadrupole couplings of various elements lay typically 10% from the measured ones, and within 25% four times in five, though small ones can be far off."}, "notes": ["The gradients are for atoms at rest. Vzz is the tensor's principal value of largest size. A coupling is the size of eQVzz/h, for the isotope's tabulated quadrupole moment Q (Stone, IAEA, INDC(NDS)-0833, 2021). A site's number counts its element's sites in the structure's order.", "The remaining notes are on the crystal's structure and ground state.", "The gap in r²SCAN is typically 20 to 30% too narrow, by our tests."], "caution": "Some of these results are doubtful; see the notes after them.", "values": {"sites": {"K": {"Vzz_1e21_V_per_m2": 0.72, "asymmetry": 0.47, "isotope": "39K", "quadrupole_coupling_size_MHz": 1.06, "highest_NQR_line_MHz": 0.547}, "Ba1": {"Vzz_1e21_V_per_m2": 5.05, "asymmetry": 0.47, "isotope": "137Ba", "quadrupole_coupling_size_MHz": 28.8, "highest_NQR_line_MHz": 14.9}, "Ba2": {"Vzz_1e21_V_per_m2": 14.6, "asymmetry": 0.3, "isotope": "137Ba", "quadrupole_coupling_size_MHz": 83.4, "highest_NQR_line_MHz": 42.3}, "Ba3": {"Vzz_1e21_V_per_m2": 6.57, "asymmetry": 0.47, "isotope": "137Ba", "quadrupole_coupling_size_MHz": 37.5, "highest_NQR_line_MHz": 19.4}, "B1": {"Vzz_1e21_V_per_m2": 2.59, "asymmetry": 0.06, "Vzz_axis": "at 90° to its shortest bond (to O)", "isotope": "11B", "quadrupole_coupling_size_MHz": 2.54, "highest_NQR_line_MHz": 1.27}, "B2": {"Vzz_1e21_V_per_m2": 2.56, "asymmetry": 0.25, "Vzz_axis": "at 89° to its shortest bond (to O)", "isotope": "11B", "quadrupole_coupling_size_MHz": 2.51, "highest_NQR_line_MHz": 1.27}, "B3": {"Vzz_1e21_V_per_m2": 2.6, "asymmetry": 0.1, "Vzz_axis": "at 89° to its shortest bond (to O)", "isotope": "11B", "quadrupole_coupling_size_MHz": 2.55, "highest_NQR_line_MHz": 1.28}, "O1": {"Vzz_1e21_V_per_m2": -6.08, "asymmetry": 0.46, "isotope": "17O", "quadrupole_coupling_size_MHz": 3.76, "highest_NQR_line_MHz": 1.09}, "O2": {"Vzz_1e21_V_per_m2": -5.74, "asymmetry": 0.38, "isotope": "17O", "quadrupole_coupling_size_MHz": 3.55, "highest_NQR_line_MHz": 1.04}, "O3": {"Vzz_1e21_V_per_m2": -6.41, "asymmetry": 0.61, "isotope": "17O", "quadrupole_coupling_size_MHz": 3.97, "highest_NQR_line_MHz": 1.12}, "O4": {"Vzz_1e21_V_per_m2": -5.49, "asymmetry": 0.74, "isotope": "17O", "quadrupole_coupling_size_MHz": 3.4, "highest_NQR_line_MHz": 0.938}, "O5": {"Vzz_1e21_V_per_m2": -5.3, "asymmetry": 0.9, "isotope": "17O", "quadrupole_coupling_size_MHz": 3.28, "highest_NQR_line_MHz": 0.883}, "O6": {"Vzz_1e21_V_per_m2": -5.44, "asymmetry": 0.77, "isotope": "17O", "quadrupole_coupling_size_MHz": 3.37, "highest_NQR_line_MHz": 0.924}}}, "structure": {"cell": {"a": 11.514, "b": 12.566, "c": 7.387}, "sites": [["K", "4b", 0.25, 0.075, -0.0062], ["Ba", "4a", 0, 0, 0.4097], ["Ba", "4b", 0.25, 0.3626, 0.1906], ["Ba", "8c", 0.0324, 0.2839, 0.5602], ["B", "4a", 0, 0, 0.8409], ["B", "4b", 0.25, 0.1275, 0.3762], ["B", "4b", 0.25, 0.3321, 0.7796], ["O", "4a", 0, 0, 0.0278], ["O", "4b", 0.25, 0.0513, 0.5079], ["O", "4b", 0.25, 0.3584, 0.5983], ["O", "8c", 0.0243, 0.4069, 0.2467], ["O", "8c", 0.1464, 0.1669, 0.3011], ["O", "8c", 0.1461, 0.3162, 0.873]], "relaxed_in": "r²SCAN", "starting_structure": "a guess, made by putting other elements into another crystal's structure, and relaxing or resizing it with learned potentials"}, "ground_state": {"method": "r²SCAN", "program": "dft", "energy_above_hull_meV_per_atom": 0, "magnetic_order": "none"}, "notes_on_the_results": {"notes": ["By Löwdin's projections, B1's p orbital along the axis of Vzz holds 0.59 electrons, and the two across it 0.65 each on average; B2's p orbital along the axis of Vzz holds 0.58 electrons, and the two across it 0.65 each on average; B3's p orbital along the axis of Vzz holds 0.56 electrons, and the two across it 0.65 each on average. These counts move charge from anions to cations, so they compare only between sites with like neighbours, and to about 0.03 electron. In our tests an imbalance of under 0.2 electron followed the gradient poorly.", "Where the asymmetry is near 1, Vzz's sign and axis say little."]}, "run_times": {"this_property": ["r²SCAN single point with electric field gradients (34 atoms, 96 k-points): 32 s on 16 vCPUs (Intel Xeon).", "r²SCAN single point (34 atoms, 96 k-points): 73 s on 16 vCPUs (Intel Xeon).", "Together these used 28 vCPU-minutes."]}}